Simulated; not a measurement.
{"formula": "HgCdTe2", "space_group": "Cm", "property": "dielectric response", "method": {"name": "r²SCAN perturbation theory for the field, and r²SCAN+rVV10 finite displacements for the vibrations, at 0 K", "program": "dft", "known_error": "In our tests against measurements, in r²SCAN, electronic permittivities of main-group and closed-shell compounds were typically 4% too high (65 crystals), and static ones under 20 were 4% off (85, mostly measured at room temperature)."}, "notes": ["In our tests on crystals that have gaps under 1.5 eV and no Pb or Bi, the electronic permittivity was up to 40% off.", "The indices and the reflectance, at normal incidence, hold well below the gap and above the vibrations, and the polarisability is by Clausius and Mossotti's relation. A single permittivity is a mean over directions, and the single index and the reflectance follow from the mean electronic permittivity. The principal indices are listed lowest first, and the birefringence is their spread.", "Tensors have x along a and y in the plane of a and b, and a Born tensor is that of the atom at its site's listed position, with a row for each direction of the field. An element's sites are numbered in the structure's order.", "The listed frequencies are harmonic, at Γ and transverse, with each degenerate set given once. Stability away from Γ wasn't calculated.", "The static permittivity is for a cell that keeps its shape, so it leaves out any part from a piezoelectric strain.", "The remaining notes are on the crystal's structure and ground state.", "The ground state's two gaps alone don't show whether spin–orbit coupling has inverted the bands.", "With spin–orbit coupling a gap in r²SCAN+rVV10 is usually too narrow, unless the bands are inverted, so it needn't be nearer the real one than the gap without."], "caution": "Some of these results are doubtful; see the notes after them.", "values": {"static_permittivity": 15.0, "electronic_permittivity": 10.1, "ionic_permittivity": 4.92, "refractive_index": 3.18, "principal_refractive_indices": [3.149, 3.186, 3.202], "birefringence": 0.052, "reflectance_below_the_gap": 0.272, "electronic_polarisability_Å3_per_formula_unit": 24.9, "static_permittivity_tensor": [[14.8, 0, 0.9], [0, 15.2, 0], [0.9, 0, 15.0]], "electronic_permittivity_tensor": [[9.95, 0, 0.08], [0, 10.2, 0], [0.08, 0, 10.1]], "born_charges_e": [{"site": "Hg1", "mean": 2.74, "tensor": [[2.71, 0, 0.1], [0, 2.83, 0], [0.16, 0, 2.69]]}, {"site": "Hg2", "mean": 2.74, "tensor": [[2.69, 0, 0.22], [0, 2.74, 0], [0.17, 0, 2.79]]}, {"site": "Cd1", "mean": 2.24, "tensor": [[2.39, 0, 0.04], [0, 2.05, 0], [-0.01, 0, 2.27]]}, {"site": "Cd2", "mean": 2.23, "tensor": [[2.4, 0, -0.1], [0, 2.15, 0], [-0.05, 0, 2.14]]}, {"site": "Te1", "mean": -2.48, "tensor": [[-2.58, 0, -0.14], [0, -2.25, 0], [-0.16, 0, -2.62]]}, {"site": "Te2", "mean": -2.59, "tensor": [[-2.55, 0, -0.14], [0, -2.65, 0], [-0.2, 0, -2.57]]}, {"site": "Te3", "mean": -2.5, "tensor": [[-2.53, 0, 0], [0, -2.64, 0], [0.01, 0, -2.33]]}, {"site": "Te4", "mean": -2.38, "tensor": [[-2.53, 0, 0.02], [0, -2.23, 0], [0.08, 0, -2.37]]}], "infrared_active_frequencies_cm-1": [17, 18, 23, 24, 25, 28, 88, 93, 100, 117, 117, 121, 126, 128, 135, 140, 142, 145, 146, 147, 148], "permittivity_that_each_adds": [0.01, 0.02, 0.41, 0.33, 0.01, 0.0, 0.0, 0.29, 0.0, 1.18, 1.01, 0.0, 0.73, 0.02, 0.03, 0.35, 0.0, 0.0, 0.29, 0.04, 0.19], "other_optical_frequencies_cm-1": [], "highest_polar_longitudinal_frequency_cm-1": 157}, "structure": {"cell": {"a": 17.09, "b": 4.605, "c": 7.965, "beta": 117.7}, "sites": [["Hg", "2a", 0, 0, 0], ["Hg", "2a", 0.25, 0, 0.5845], ["Cd", "2a", 0.4999, 0, 0.4989], ["Cd", "2a", 0.7499, 0, 0.0842], ["Te", "2a", 0.1871, 0, 0.1875], ["Te", "2a", 0.437, 0, 0.77], ["Te", "2a", 0.6866, 0, 0.688], ["Te", "2a", 0.9367, 0, 0.271]], "relaxed_in": "r²SCAN+rVV10", "starting_structure": "a calculated one from the Alexandria database"}, "ground_state": {"method": "r²SCAN+rVV10", "program": "dft", "energy_above_hull_meV_per_atom": 9, "magnetic_order": "none"}, "notes_on_the_results": {"notes": ["The least direct gap is only 0.32 eV in r²SCAN, whose gaps are usually too narrow, so the electronic permittivity and the figures that follow from it may be too large. In our tests r²SCAN's ε∞ was 7% above measurement in GaAs, but 29% in Cu₂O, whose band edge has d states.", "Of the 4.92 that the ions add to the mean permittivity, 1.18 comes from the vibration at 117 cm⁻¹ (kinetic energy 66% Te and 28% Hg), 1.01 from that at 117 cm⁻¹ (67% Te and 29% Hg) and 0.73 from that at 126 cm⁻¹ (73% Te and 18% Cd). The lowest vibration that adds 0.1 or more is at 23 cm⁻¹ (37% Hg, 32% Te and 31% Cd), and adds 0.41. The polar vibrations' mean frequency, weighted by what each adds and taken over inverse squares, is 54 cm⁻¹.", "The lowest optical vibration's kinetic energy is 71% Hg and 27% Te, and the highest one's 58% Te and 41% Cd.", "The lowest frequency is too near zero to tell whether the crystal would distort, since for such a vibration a real one under 20 cm⁻¹ can't be told from an imaginary one.", "Spin–orbit coupling more than halves the gap in r²SCAN+rVV10, so these values, which leave it out, may be far off.", "The remaining notes are on the crystal's structure and ground state.", "Another structure of this formula, one from the Materials Project in space group R3m, lies 5 meV per atom below the crystal.", "In r²SCAN+rVV10, a gap as narrow as this crystal's is often half the real one, or less."]}, "run_times": {"this_property": ["r²SCAN+rVV10 finite-difference Γ-point phonons with their ground state (8 atoms, 135 k-points): 3.3 min on 16 vCPUs (AMD EPYC).", "r²SCAN DFPT permittivity and Born charges with their ground state (8 atoms, 135 k-points, 675-point k-mesh for the density and further k-points of its own for the field's response): 2.4 min on 16 vCPUs (AMD EPYC).", "Together these used 92 vCPU-minutes."]}}